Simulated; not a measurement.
{"formula": "BiAuOTe", "space_group": "P4/nmm", "property": "band gap", "method": {"name": "HSE06, without phonons or spin–orbit coupling, but for the values that name the coupling", "program": "dft", "known_error": "In our tests on 56 compounds of Tl, Pb or Bi, HSE06 without spin–orbit coupling missed the measured gap by 0.5 eV on average, and was usually too wide."}, "notes": ["HSE06's band edges were sought on its k-mesh, at points where the ground state's bands lie at or near their edges, and where its own levels pointed to a narrower gap. So a place that symmetry doesn't fix is usually taken from those bands, and is only rough.", "The change that spin–orbit coupling makes to the gap is from HSE06 made self-consistent with it.", "In our tests on 16 gaps under 4 eV, HSE06 with the coupling was 0.2 eV narrower than measured on average, and it can be 1 eV narrower in an ionic crystal.", "Coordinates of k are in the reciprocal axes of the conventional cell.", "The remaining notes are on the crystal's structure and ground state.", "The ground state's two gaps alone don't show whether spin–orbit coupling has inverted the bands."], "caution": "Some of these results are doubtful; see the notes after them.", "values": {"band_gap_eV": 0.52, "gap_type": "indirect", "valence_top_at": "near k = (0.37, 0, 0.5)", "conduction_bottom_at": "Γ", "least_direct_gap_eV": 0.84, "least_direct_gap_at": "Z", "band_gap_with_spin_orbit_eV": 0.33, "least_direct_gap_with_spin_orbit_eV": 0.36}, "structure": {"origin_choice": 2, "cell": {"a": 4.054, "c": 10.251}, "sites": [["Bi", "2c", 0.25, 0.25, 0.3812], ["Au", "2a", 0.75, 0.25, 0], ["O", "2b", 0.75, 0.25, 0.5], ["Te", "2c", 0.25, 0.25, 0.795]], "relaxed_in": "r²SCAN", "starting_structure": "a calculated one from the Open Quantum Materials Database"}, "ground_state": {"method": "r²SCAN", "program": "dft", "energy_above_hull_meV_per_atom": 99, "band_gap_eV": 0.25, "band_gap_with_spin_orbit_eV": 0.11, "magnetic_order": "none"}, "notes_on_the_results": {"notes": ["In so narrow a gap the coupling may have inverted the bands, which this calculation doesn't check."]}, "run_times": {"this_property": ["HSE06 single point with band energies, 2 runs (8 atoms, 147 k-points): 24 s (bands at 8 k-points) and 30 s (bands at 5 k-points) on 16 vCPUs (AMD EPYC).", "HSE06+SOC single point with band energies, 3 runs (8 atoms, 147 k-points): from 92 s (bands at 2 k-points) to 2.1 min (bands at 5 k-points) on 32 vCPUs (AMD EPYC), summing to 5.5 min.", "Together these used 3.2 vCPU-hours."]}}